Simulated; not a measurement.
{"material": "amorphous SiO₂/largely crystalline HfO₂ with an oxide layer of 50% Ce and 50% Sr", "family": "dipole layers between amorphous silica and largely crystalline hafnia", "design": {"dopant": "Sr", "codopant": "Ce", "share": 50}, "added_cations_1e14_per_cm2": {"Ce": 3.63, "Sr": 3.63}, "method": "Learned potentials made this structure. NEP89 quenched the two films, and PET-MAD relaxed them, and then, with every mass set to 25 u, melted the middle of the stack at 5000 K, held it at 3200 K for 4.5 ps, cooled it to 1400 K in 9 ps and then to 100 K, and relaxed it. r²SCAN at 500 eV (PAW, Γ point, dipole correction) then relaxed it for up to 12 steps, towards 0.12 eV/Å. Atoms tagged 0 stayed where the potentials put them, and those tagged 2 moved as one body. The undoped stacks' and crystalline oxides' values were calculated beforehand in the DFT code, with the same PAW files. A threshold shift is the vacuum step of a blank, which is the same stack with a layer of HfO₂, less this stack's.", "check_against_measurements": "This method missed its check: for six elements, differences between mean shifts were 0.32 V off, where 0.25 was allowed and predicting no change gives 0.44. That supports a large change's direction, and not its size. The other quantities are unchecked. No measured shift was compared for Ce. Measured with Sr alone, in other stacks: the most negative of five caps of unknown dose (Kirsch et al., Applied Physics Letters, 2008), whose shifts were 0.25 to 0.6 V in size (Sivasubramani et al., VLSI Symposium 2007).", "limits": "There is no silicon channel, gate metal or fixed charge, and the layer was put at the interface by hand. The potentials have no explicit long-range electrostatics. PET-MAD's energies favour large dipoles more than r²SCAN's do, so it probably exaggerates differences between layers. The slab's free faces can set its gap. The melt's height is fixed by an assumed volume for each oxide, which the added thickness mostly repeats.", "note": "This is one small glass. Its step scatters from glass to glass by 0.6 to 1.2 V, depending on the layer, so only the mean of many is a prediction. A state's shares are as the DFT code divides it among the atoms, and another division would give other shares.", "zero_of_the_shifts": "The blank only adds HfO₂ to HfO₂, which should shift nothing, yet its vacuum step lies 0.26 ± 0.05 V from that of the stack with no layer, for an unknown cause. So the zero of these shifts is unsure by about that much, and those from the blank were mostly more negative than the measured ones.", "threshold_shift_of_all_cells_V": {"mean": -0.709, "standard_error": 0.071, "cells": 123, "mean_from_the_stack_with_no_layer": -0.44}, "r2SCAN": {"vacuum_step_hafnia_less_silica_eV": -0.627, "slab_gap_eV": 1.343, "highest_filled_state_shares": {"O": 0.95, "Si": 0.0, "Hf": 0.04, "Sr": 0.0, "Ce": 0.0}, "lowest_empty_state_shares": {"O": 0.03, "Si": 0.0, "Hf": 0.0, "Sr": 0.0, "Ce": 0.96}, "threshold_shift_V": -1.376, "largest_force_left_eV_per_angstrom": 0.102, "dopants": {"Ce": {"effective_coordination_number": 4.22, "oxygen_bond_angstrom": 2.182, "share_of_its_oxygens_on_Si": 0.5, "share_of_its_oxygens_on_Hf": 0.39}, "Sr": {"effective_coordination_number": 6.11, "oxygen_bond_angstrom": 2.605, "share_of_its_oxygens_on_Si": 0.62, "share_of_its_oxygens_on_Hf": 0.43}}, "Si_O_Si_bridges": 40, "oxygens_on_one_Si": 16, "O_O_bonds": 0}, "structure_from_the_learned_potentials": {"cell_angstrom": [10.5, 10.5, 30.0], "elements": "O O Si O Si Si Si O O O O Si O O O O O O O Si O Si O Si O Si Si O O Si O Si O O O O O Si O O Si O Si Si O O Si O O O O Si Si O O O Si O Si O O O O O O O O Si O Si Si O Hf O O Hf O Hf O O Hf O Hf O O O O O Hf Hf O O Hf O O O O Hf O O Hf O O O O O O O Hf Hf O O O O Hf O Hf O Hf Hf O O Hf Hf Hf O O Hf O O Hf O Hf O O O O Hf O Hf O O O O O Sr O O O O O Ce O O Ce O Sr Ce O Ce Sr O O Sr", "tags": "01110001101101101001010101101101101111000100010111111011000110001001110122111111122221211221121121211211112212212122222112221121222221112211212111111111111111111111", "positions_angstrom": [[1.367, 3.552, 9.218], [9.832, 2.671, 10.767], [6.802, 5.016, 9.769], [4.313, 6.592, 12.764], [2.68, 0.043, 7.423], [1.785, 3.06, 7.722], [7.221, 2.867, 6.107], [2.274, 6.719, 14.975], [9.019, 10.02, 11.116], [1.906, 1.447, 7.655], [6.489, 10.063, 11.82], [3.184, 7.626, 12.231], [5.672, 4.278, 8.81], [6.619, 6.578, 19.014], [6.656, 7.684, 12.826], [3.459, 10.0, 8.769], [3.608, 3.3, 13.631], [0.466, 3.497, 6.797], [2.461, 7.602, 8.749], [0.918, 2.857, 15.779], [6.526, 1.433, 5.706], [0.467, 8.769, 17.483], [8.234, 2.994, 7.459], [7.545, 10.42, 10.63], [9.153, 5.465, 6.729], [5.91, 6.33, 12.385], [8.29, 2.693, 11.282], [6.089, 9.77, 6.94], [7.46, 1.518, 10.527], [6.613, 9.239, 13.284], [8.081, 5.749, 9.048], [10.345, 9.146, 10.976], [1.76, 3.145, 11.707], [5.876, 3.805, 6.32], [2.227, 2.035, 16.277], [9.976, 7.623, 11.376], [6.037, 6.052, 10.783], [0.645, 3.612, 10.647], [10.291, 7.312, 8.042], [7.688, 7.738, 7.517], [4.943, 3.433, 7.63], [1.264, 7.382, 17.353], [8.811, 6.591, 7.85], [9.366, 3.856, 6.577], [3.839, 0.305, 6.275], [3.765, 8.338, 10.895], [5.399, 0.698, 6.672], [0.172, 5.139, 10.866], [10.23, 5.836, 13.374], [8.244, 5.994, 15.384], [8.341, 0.27, 16.89], [0.281, 6.327, 11.95], [3.445, 2.088, 17.308], [5.242, 8.067, 8.73], [7.507, 4.001, 10.786], [0.99, 2.742, 14.139], [3.756, 8.474, 9.301], [8.5, 3.417, 5.187], [6.584, 8.789, 8.107], [5.436, 9.809, 14.195], [1.839, 6.809, 11.976], [1.533, 9.385, 7.126], [3.312, 3.668, 7.42], [7.314, 9.8, 9.156], [2.706, 1.005, 12.966], [0.505, 9.265, 9.519], [5.182, 1.82, 7.862], [1.897, 10.104, 13.171], [0.938, 9.833, 11.925], [2.274, 2.609, 13.136], [1.046, 8.33, 8.305], [2.962, 8.864, 13.271], [8.471, 9.686, 23.278], [4.973, 0.621, 24.806], [6.522, 9.177, 18.896], [6.125, 2.8, 17.232], [1.453, 9.504, 21.106], [3.207, 2.888, 20.706], [8.05, 3.421, 17.186], [5.139, 9.481, 21.079], [10.386, 2.802, 20.674], [10.218, 5.554, 22.997], [1.466, 4.434, 23.282], [3.221, 0.298, 22.994], [3.219, 5.545, 22.988], [9.831, 8.603, 16.286], [10.221, 0.303, 22.986], [3.569, 6.852, 19.0], [4.914, 5.535, 19.656], [6.721, 7.021, 24.379], [1.469, 0.62, 24.807], [9.967, 4.062, 19.151], [3.216, 8.028, 20.598], [1.466, 3.062, 24.756], [10.397, 9.12, 18.983], [4.682, 1.01, 17.124], [4.966, 3.063, 24.76], [8.843, 1.772, 18.091], [3.218, 3.019, 22.8], [1.39, 7.047, 20.604], [6.744, 2.756, 20.679], [8.468, 5.873, 24.813], [5.017, 6.943, 21.086], [8.541, 1.863, 20.271], [1.462, 4.12, 21.158], [0.134, 1.53, 18.892], [10.219, 8.276, 22.8], [6.72, 8.274, 22.796], [6.797, 8.104, 20.636], [10.22, 7.024, 24.385], [4.97, 5.872, 24.802], [5.027, 4.151, 21.23], [10.221, 3.027, 22.799], [8.244, 4.233, 21.149], [3.221, 7.018, 24.375], [3.22, 8.271, 22.791], [10.221, 1.77, 24.38], [6.722, 0.302, 22.989], [6.721, 1.768, 24.384], [1.545, 0.177, 19.396], [6.709, 1.506, 18.684], [8.471, 0.62, 24.806], [1.47, 9.685, 23.278], [3.22, 1.768, 24.384], [8.317, 5.243, 19.264], [6.432, 4.055, 19.047], [8.469, 8.315, 24.752], [10.191, 8.116, 20.763], [4.969, 8.313, 24.75], [8.472, 3.062, 24.754], [4.969, 4.43, 23.281], [6.721, 5.549, 22.99], [8.47, 4.437, 23.284], [3.354, 9.596, 19.205], [8.661, 6.822, 20.527], [8.994, 6.462, 17.822], [1.472, 8.314, 24.751], [4.971, 9.684, 23.278], [4.981, 1.638, 20.637], [5.155, 0.086, 19.301], [1.472, 5.872, 24.808], [1.46, 10.026, 17.303], [6.715, 3.023, 22.803], [8.442, 9.3, 21.187], [8.061, 9.587, 13.956], [3.55, 8.876, 15.926], [3.413, 4.228, 19.308], [8.135, 2.58, 12.894], [1.074, 10.103, 14.531], [2.966, 1.714, 18.82], [6.301, 3.025, 15.236], [9.508, 0.057, 15.157], [0.921, 4.387, 16.276], [4.231, 3.511, 17.037], [7.372, 7.633, 17.015], [10.056, 2.071, 16.164], [5.431, 1.654, 13.374], [0.382, 6.429, 15.468], [6.331, 5.112, 13.34], [8.026, 4.219, 14.553], [4.245, 5.166, 14.996], [5.588, 7.309, 16.257], [1.574, 1.607, 20.909], [1.48, 5.437, 18.798]]}, "structure_after_r2SCAN": {"cell_angstrom": [10.5, 10.5, 30.0], "elements": "O O Si O Si Si Si O O O O Si O O O O O O O Si O Si O Si O Si Si O O Si O Si O O O O O Si O O Si O Si Si O O Si O O O O Si Si O O O Si O Si O O O O O O O O Si O Si Si O Hf O O Hf O Hf O O Hf O Hf O O O O O Hf Hf O O Hf O O O O Hf O O Hf O O O O O O O Hf Hf O O O O Hf O Hf O Hf Hf O O Hf Hf Hf O O Hf O O Hf O Hf O O O O Hf O Hf O O O O O Sr O O O O O Ce O O Ce O Sr Ce O Ce Sr O O Sr", "tags": "01110001101101101001010101101101101111000100010111111011000110001001110122111111122221211221121121211211112212212122222112221121222221112211212111111111111111111111", "positions_angstrom": [[1.367, 3.552, 9.218], [9.91, 2.68, 10.844], [6.826, 4.987, 9.776], [4.538, 6.686, 12.834], [2.68, 0.043, 7.423], [1.785, 3.06, 7.722], [7.221, 2.867, 6.107], [2.523, 6.694, 14.984], [9.06, 9.908, 11.133], [1.906, 1.447, 7.655], [6.581, 10.062, 11.864], [3.347, 7.617, 12.261], [5.672, 4.278, 8.81], [6.967, 6.558, 19.056], [6.931, 7.678, 12.78], [3.459, 10.0, 8.769], [3.798, 3.306, 13.528], [0.466, 3.497, 6.797], [2.461, 7.602, 8.749], [1.22, 2.821, 15.768], [6.526, 1.433, 5.706], [0.761, 8.743, 17.476], [8.234, 2.994, 7.459], [7.613, 10.378, 10.639], [9.153, 5.465, 6.729], [6.101, 6.348, 12.415], [8.352, 2.671, 11.296], [6.089, 9.77, 6.94], [7.592, 1.474, 10.516], [6.786, 9.209, 13.308], [8.081, 5.749, 9.048], [10.455, 9.151, 11.02], [1.883, 3.119, 11.671], [5.876, 3.805, 6.32], [2.557, 1.984, 16.172], [10.224, 7.632, 11.504], [6.113, 6.026, 10.816], [0.721, 3.608, 10.678], [10.291, 7.312, 8.042], [7.688, 7.738, 7.517], [4.943, 3.433, 7.63], [1.566, 7.357, 17.347], [8.811, 6.591, 7.85], [9.366, 3.856, 6.577], [3.839, 0.305, 6.275], [3.823, 8.342, 10.891], [5.399, 0.698, 6.672], [0.277, 5.142, 10.906], [10.488, 5.787, 13.439], [8.554, 5.97, 15.398], [8.654, 0.287, 16.956], [0.5, 6.295, 12.008], [3.684, 2.091, 17.308], [5.242, 8.067, 8.73], [7.549, 3.949, 10.754], [1.193, 2.753, 14.126], [3.756, 8.474, 9.301], [8.5, 3.417, 5.187], [6.584, 8.789, 8.107], [5.583, 9.687, 14.239], [2.078, 6.685, 12.0], [1.533, 9.385, 7.126], [3.312, 3.668, 7.42], [7.314, 9.8, 9.156], [2.878, 1.002, 12.944], [0.505, 9.265, 9.519], [5.182, 1.82, 7.862], [2.028, 10.127, 13.152], [1.043, 9.934, 11.902], [2.45, 2.609, 13.086], [1.046, 8.33, 8.305], [3.047, 8.861, 13.264], [8.783, 9.655, 23.287], [5.285, 0.591, 24.814], [6.848, 9.129, 18.871], [6.356, 2.795, 17.258], [1.773, 9.464, 21.102], [3.492, 2.87, 20.708], [8.262, 3.377, 16.99], [5.499, 9.484, 21.073], [10.693, 2.699, 20.709], [10.53, 5.523, 23.005], [1.778, 4.404, 23.291], [3.533, 0.267, 23.002], [3.531, 5.515, 22.996], [10.104, 8.581, 16.303], [10.533, 0.272, 22.994], [3.887, 6.865, 18.984], [5.224, 5.542, 19.665], [7.033, 6.991, 24.387], [1.781, 0.589, 24.815], [10.147, 3.857, 19.064], [3.519, 8.014, 20.591], [1.778, 3.032, 24.765], [10.707, 9.058, 18.977], [4.943, 1.028, 17.208], [5.278, 3.033, 24.769], [9.137, 1.862, 18.139], [3.53, 2.989, 22.809], [1.71, 7.008, 20.601], [7.02, 2.752, 20.709], [8.78, 5.843, 24.821], [5.31, 6.936, 21.089], [8.792, 1.848, 20.345], [1.711, 4.071, 21.119], [0.35, 1.379, 18.987], [10.531, 8.246, 22.808], [7.032, 8.244, 22.804], [7.128, 8.099, 20.652], [10.532, 6.993, 24.393], [5.282, 5.842, 24.81], [5.354, 4.144, 21.231], [10.533, 2.996, 22.807], [8.543, 4.241, 21.159], [3.533, 6.988, 24.384], [3.532, 8.241, 22.8], [10.534, 1.74, 24.389], [7.034, 0.272, 22.997], [7.033, 1.738, 24.392], [1.85, 0.142, 19.393], [7.039, 1.502, 18.657], [8.783, 0.59, 24.815], [1.782, 9.655, 23.286], [3.532, 1.738, 24.393], [8.627, 5.232, 19.33], [6.759, 4.042, 19.03], [8.782, 8.285, 24.76], [10.53, 8.102, 20.778], [5.281, 8.283, 24.758], [8.784, 3.031, 24.762], [5.282, 4.4, 23.29], [7.033, 5.519, 22.999], [8.782, 4.407, 23.292], [3.691, 9.611, 19.203], [9.019, 6.804, 20.544], [9.347, 6.374, 17.826], [1.784, 8.283, 24.759], [5.283, 9.654, 23.286], [5.255, 1.643, 20.561], [5.508, 0.048, 19.29], [1.784, 5.842, 24.816], [1.77, 9.985, 17.291], [7.027, 2.993, 22.811], [8.756, 9.275, 21.187], [8.204, 9.622, 13.995], [3.808, 8.692, 16.008], [3.716, 4.249, 19.352], [8.175, 2.557, 12.904], [1.201, 10.151, 14.509], [3.094, 1.796, 18.781], [6.413, 3.03, 15.225], [9.696, 0.07, 15.215], [1.263, 4.341, 16.29], [4.46, 3.519, 17.055], [7.693, 7.554, 17.035], [10.38, 2.051, 16.236], [5.566, 1.595, 13.406], [0.619, 6.379, 15.516], [6.528, 5.139, 13.377], [8.167, 4.174, 14.604], [4.436, 5.088, 14.984], [5.906, 7.142, 16.288], [1.893, 1.548, 20.944], [1.745, 5.378, 18.814]]}, "run_times": ["melt and quench of 2 cells with the learned potential PET-MAD, 64 runs (164 atoms): 2,319 to 6,924 s each on 4 vCPUs (AMD EPYC, Intel Xeon).", "r²SCAN relaxation, 128 runs (164 atoms): 512 to 8,379 s each on 16 vCPUs (AMD EPYC, Intel Xeon).", "HSE06 single point, 4 runs (164 atoms): 915 to 1,430 s each on 16 vCPUs (Intel Xeon)."]}